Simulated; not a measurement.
{"formula": "Cs2LaGaCl6", "space_group": "Fm-3m", "property": "orbital make-up of the electronic states", "method": {"name": "r²SCAN+rVV10, with Löwdin's projections of the states", "program": "our DFT code", "known_error": "In our tests on 61 crystals, our DFT code and VASP agreed within 0.05 eV on a centre and 1 point on a share nine times in ten, but another choice of orbitals often changes a share by 10 to 60% of itself, and typically moves a centre by 0.1 eV, or by 0.3 for an early metal's d and 0.7 for a metal's p."}, "notes": ["Our DFT code projects the states on free atoms' orbitals, made orthogonal by Löwdin's method, and our own script averages over energy, so counts and shares are approximate.", "A shell's centre is the mean energy of the middle 80% of its filled states, over all its element's atoms, and its marks are the means around their 10% and 90% points. Its count includes its share of the bonds, so a formally empty shell has one too.", "Energies are from the valence-band top, and states are counted down to −12 eV, or −17 for Cs 5p, La 5d, Ga 4s, Ga 4p and Cl 3p. A shell may have gaps between its marks, so its centre is a mean and needn't be a level. Weight in a distant band can pull a mark far out, and the centre too.", "The shares of the highest filled and the lowest empty state are means over any states that are degenerate with them. Those within 0.3 eV can differ, since a flatter band nearby can outweigh that state.", "The rest of the states lies in shells that aren't named, such as most elements' outer s, or in no orbital, as between the atoms. Most metals' empty p shells aren't projected on, so their neighbours' counts and shares take in part of that weight.", "The empty d shell of Cs isn't projected on, so the other atoms' shares take in part of that weight.", "The d shell of La is wide enough to take in part of the neighbours' states, so its weight in the filled states can be too high.", "The f shell of La is empty in the free atom, so its count is mixed in from other states, and its weight in the filled states depends much on the projection.", "r²SCAN puts the empty f levels of La too low, so their share of the lowest empty states can be too high.", "These states are calculated without spin–orbit coupling, which would split Cs 5p.", "The remaining notes are on the crystal's structure and ground state.", "The gap of a halide in r²SCAN+rVV10 is typically 25 to 35% too narrow, by our tests."], "structure": {"cell": {"a": 11.206}, "sites": [["Cs", "8c", 0.25, 0.25, 0.25], ["La", "4a", 0, 0, 0], ["Ga", "4b", 0.5, 0.5, 0.5], ["Cl", "24e", 0.2459, 0, 0]], "relaxed_in": "r²SCAN+rVV10", "starting_structure": "a calculated one from the Alexandria database"}, "values": {"filled_shells": {"Cs 5p": {"electrons_per_atom": 6.0, "centre_eV": -8.25, "lower_mark_eV": -8.3, "upper_mark_eV": -8.2}, "La 5d": {"electrons_per_atom": 1.7, "centre_eV": null, "lower_mark_eV": null, "upper_mark_eV": -2.6}, "La 4f": {"electrons_per_atom": 0.2, "centre_eV": -2.55, "lower_mark_eV": -3.3, "upper_mark_eV": -0.6}, "Ga 4s": {"electrons_per_atom": 1.9, "centre_eV": -2.63, "lower_mark_eV": -5.5, "upper_mark_eV": -0.2}, "Ga 4p": {"electrons_per_atom": 0.9, "centre_eV": null, "lower_mark_eV": null, "upper_mark_eV": -3.1}, "Cl 3p": {"electrons_per_atom": 5.5, "centre_eV": -2.97, "lower_mark_eV": -4.0, "upper_mark_eV": -2.4}}, "shares_within_0.3_eV_of_the_valence_band_top_percent": {"Ga 4s": 50, "Cl 3p": 40, "La 5d": 2, "La 4f": 2, "the rest": 6}, "shares_within_0.3_eV_of_the_conduction_band_bottom_percent": {"La 4f": 92, "Ga 4p": 2, "La 5d": 2, "Cl 3p": 1, "the rest": 2}, "shares_of_the_highest_filled_state_percent": {"Ga 4s": 49, "Cl 3p": 43, "La 4f": 3, "the rest": 4}, "shares_of_the_lowest_empty_state_percent": {"La 4f": 98, "the rest": 2}}, "ground_state": {"method": "r²SCAN+rVV10", "program": "our DFT code", "energy_above_hull_meV_per_atom": 117, "magnetic_order": "none"}, "notes_on_the_results": {"notes": ["Part of La 5d lies far down, among the s bands, which pull its lower mark down to −15.2 eV, and can pull its centre too, which comes out at −5.10 eV, so neither is given as a value.", "Part of Ga 4p lies far down, among the s bands, which pull its lower mark down to −15.4 eV, and can pull its centre too, which comes out at −6.20 eV, so neither is given as a value.", "The highest energy at which Cs 5p holds most of the states is −8.18 eV, and the next band begins 2.60 eV above that."]}, "run_times": {"this_property": ["Our DFT code, r²SCAN+rVV10 single point with density of states (10 atoms, 4×4×4 k-mesh, 9×9×9 k-mesh for the density of states): 14 s on 16 vCPUs (Intel Xeon)."]}}